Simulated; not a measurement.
{"property": "core-level binding energies and their shifts (XPS)", "surface": "bare cubic TaN(100), distorted", "species": "N2O (nitrous oxide), adsorbed whole. 2 of its N are each bonded to 1 Ta of the surface; its O is bonded to 1 Ta of the surface.", "series": ["Core levels after adsorption of oxidants on bare cubic TaN(100), distorted, changing the oxidant"], "slab": "The slab was cut from the bulk crystal, with 3 atomic layers. The lowest is held at the bulk's places. The best arrangements from annealing with the learned potential PET-MAD-S were at most 0.01 eV lower in DFT. Here its cell has 48 Ta, 50 N and O in all, on 1.54 nm², which makes 0.65 of the added species per nm². Real cubic TaN has vacancies. This perfect, thin slab distorts, which lifts one top N in four and lowers the energy by about 0.17 eV for each top Ta. That pattern is this cell's, not a measured one, and an adsorbate can change it. The clean face is metastable, as a rearranged form of a slab of 64 atoms lies about 0.9 eV lower in r²SCAN+rVV10.", "definition": "A binding energy is the energy that takes one electron out of that atom's core shell, with the other electrons relaxed and the nuclei held, as in the main line of an X-ray photoelectron spectrum (XPS). It counts from the Fermi level. For a shift from a gas, the clean face's work function is added. A shift is this line less the other, so that a positive one is a higher binding energy. Its initial-state part is the change in the depth of the shell's Kohn–Sham level without a hole, and its final-state part is the rest, which is negative where the hole is better screened. Satellites, multiplets and vibrations are left out.", "method": "Plane-wave PAW DFT in VASP 6.6.1, in r²SCAN, RPBE and PBEsol, all on that one structure, with a cutoff of 450 eV, real-space projectors, Gaussian smearing of 0.15 eV, a Γ-centred 3×3 mesh, and the Coulomb kernel cut off across the vacuum. The PAW files are Ta_pv, N_GW and O. Each energy is the difference of two self-consistent total energies, with and without the hole (ΔSCF). The hole is spherical and has no spin, and the rest of the core is frozen. The runs have no spin. The electron goes to the Fermi level. Our own classical correction, for a charge and its mirror image with the calculated dipole, takes out the repulsion of the hole's periodic images. Charges are Bader's, from critic2, and count the hole's own. They're only a rough guide to a shift, since a hole makes its atom's basin swell, and the border between two atoms of one element moves easily. So a species' gain of Bader electrons overstates what the hole draws from the slab, most of all where its atom is bonded to the surface. A bond here is a distance within about 0.4 Å of the sum of two covalent radii.", "scale": "The calculation gives only differences, so each functional is made to match one measured line of each element, which no shift depends on: O 1s at 539.9 eV in H2O gas (as given by Ozaki et al., 2016); N 1s at 405.52 eV in NH3 gas (as given by Jana and Herbert, 2023); Ta 4f7/2 at 21.6 eV from the Fermi level in tantalum (as given by the X-Ray Data Booklet).", "known_errors": "Our lab check was on faces of metals, clean and with atoms or small molecules. r²SCAN missed 19 measured shifts of the substrate's own top atoms by 0.07 eV on average, or 20% of their mean size (RPBE by 0.06 eV and PBEsol by 0.06 eV), and by 0.1 at most, and had the right sign in 15 of the 15 of 0.2 eV or more. It missed 34 binding energies by 0.20 eV on average, or 0.05% (RPBE by 0.26 eV and PBEsol by 0.27 eV), and by 0.7 at most. In a change of those from one species or surface to another it missed by 0.29 eV, or 23% of the changes' mean size. That met our own marks. It had no case like this one, with such a species on this sort of substrate, so these values' errors may be larger. The scale of Ta is set in a metallic crystal, and carries over to other materials less well. On such scales r²SCAN's binding energies of gases were off from measurements by -0.1 to +0.1 eV for Sn, -1.2 to -0.3 eV for Ti, -1.1 to -0.3 eV for Cr, +0.3 to +0.4 eV for Fe and +0.2 to +0.9 eV for Co (at most 0.3%), and no other element was tested. A distance between such a line and another element's has that error too, and shifts between like compounds should be surer. On the molecules by which we chose the PAW files, r²SCAN's shifts differed on average from those of all-electron PySCF, whose whole core relaxes, by 0.03 eV for O (2%; 8 molecules; 0.05 eV in the final-state part alone), 0.04 eV for N (1%; 8 molecules; 0.02 eV in the final-state part alone) and 0.19 eV for Ta (6%; 3 molecules; 0.07 eV in the final-state part alone). In tests on Al, Cu or Ru, a line moved by 0.02 eV on average and 0.07 at most with the holes twice as far apart, at the same coverage (6 holes, in PBEsol); by 0.01 eV on average and 0.02 at most with a finer k-mesh (6 holes, in PBEsol); by 0.04 eV on average and 0.14 at most with a cutoff of 600 eV and exact projectors (6 holes, in r²SCAN). At the top of a tall species the holes' distance moved one by 0.11 eV. No thicker slab of a metal was tested. No shift of a surface species from a free molecule was checked against measurements, and such a one also has the error of the face's vacuum level. The lines are for this coverage, and include the field of the species in the other cells. In three PBEsol tests outside metals, a quarter of the coverage moved a line by 0.14 to 0.37 eV, or 14 to 27% of the species' change to the vacuum level. A line also depends on its structure: bonds 0.02 Å shorter moved one molecule's Hf 4f by 0.22 eV.", "substrate": {"about": "Its own lines are of a hole in a supercell of 128 atoms of the bulk crystal, at the slab's calculated lattice. The scales' crystals have lattices of their own, so even a pure metal's line can differ a little from the one that sets its scale.", "doubt": "Ta's levels in the clean slab's middle lie 0.8 eV higher than the bulk's, from the Fermi level in r²SCAN. So the slab is probably too thin, or too distorted, and its lines and shifts may be off by as much.", "binding_energy_eV": {"Ta 4f7/2": {"r²SCAN": 24.02, "RPBE": 23.92, "PBEsol": 23.89}, "N 1s": {"r²SCAN": 398.42, "RPBE": 398.45, "PBEsol": 398.64}}, "clean_face's_work_function_eV": {"r²SCAN": 3.28, "RPBE": 3.18, "PBEsol": 3.49}, "work_function_with_the_species_in_r²SCAN_eV": 3.95}, "lines": [{"line": "O 1s", "atom": "O1", "which_is": "O in N2O, bonded to N, and to Ta of the surface", "atoms_like_it_with_itself": 1, "bond_lengths_ang": {"N": [1.47], "surface Ta": [1.97]}, "height_over_the_clean_face's_outermost_heavy_atom_ang": 1.6, "binding_energy_eV": {"r²SCAN": 530.8, "RPBE": 530.83, "PBEsol": 530.98}, "shifts": [{"from": "free N2O's O bonded to N", "eV": {"r²SCAN": -7.72, "RPBE": -7.63, "PBEsol": -7.36}, "initial-state_part_in_r²SCAN_eV": -2.66, "final-state_part_in_r²SCAN_eV": -5.06}], "in_r²SCAN": {"bader_charge_without_and_with_the_hole_e": [-0.71, -0.5], "species'_gain_of_bader_electrons_with_the_hole": 0.75, "correction_for_the_hole's_images_already_included_eV": 0.0}}, {"line": "N 1s", "atom": "N2", "which_is": "N in N2O, bonded to N and O, and to Ta of the surface", "atoms_like_it_with_itself": 1, "bond_lengths_ang": {"N": [1.37], "O": [1.47], "surface Ta": [2.05]}, "height_over_the_clean_face's_outermost_heavy_atom_ang": 1.4, "binding_energy_eV": {"r²SCAN": 399.45, "RPBE": 399.46, "PBEsol": 399.64}, "shifts": [{"from": "the substrate's own line", "eV": {"r²SCAN": 1.02, "RPBE": 1.01, "PBEsol": 1.0}, "initial-state_part_in_r²SCAN_eV": 0.97, "final-state_part_in_r²SCAN_eV": 0.05}, {"from": "free N2O's N bonded to N and O", "eV": {"r²SCAN": -9.87, "RPBE": -9.55, "PBEsol": -9.26}, "initial-state_part_in_r²SCAN_eV": -4.27, "final-state_part_in_r²SCAN_eV": -5.6}], "in_r²SCAN": {"bader_charge_without_and_with_the_hole_e": [-0.28, -0.45], "species'_gain_of_bader_electrons_with_the_hole": 0.84, "correction_for_the_hole's_images_already_included_eV": 0.0}}, {"line": "N 1s", "atom": "N3", "which_is": "N in N2O, bonded to N, and to Ta of the surface", "atoms_like_it_with_itself": 1, "bond_lengths_ang": {"N": [1.37], "surface Ta": [1.89]}, "height_over_the_clean_face's_outermost_heavy_atom_ang": 1.7, "binding_energy_eV": {"r²SCAN": 397.18, "RPBE": 397.19, "PBEsol": 397.36}, "shifts": [{"from": "the substrate's own line", "eV": {"r²SCAN": -1.24, "RPBE": -1.26, "PBEsol": -1.27}, "initial-state_part_in_r²SCAN_eV": -1.43, "final-state_part_in_r²SCAN_eV": 0.19}, {"from": "free N2O's N bonded to N", "eV": {"r²SCAN": -8.06, "RPBE": -7.9, "PBEsol": -7.62}, "initial-state_part_in_r²SCAN_eV": -2.97, "final-state_part_in_r²SCAN_eV": -5.09}], "in_r²SCAN": {"bader_charge_without_and_with_the_hole_e": [-0.67, -0.73], "species'_gain_of_bader_electrons_with_the_hole": 0.89, "correction_for_the_hole's_images_already_included_eV": 0.0}}, {"line": "Ta 4f7/2", "atom": "Ta4", "which_is": "surface Ta bonded to 5 N, and to O and N of the species", "atoms_like_it_with_itself": 1, "bond_lengths_ang": {"N": [2.21, 2.21, 2.23, 2.33, 2.42], "species O": [1.97], "species N": [2.05]}, "height_over_the_clean_face's_outermost_heavy_atom_ang": -0.2, "binding_energy_eV": {"r²SCAN": 24.69, "RPBE": 24.47, "PBEsol": 24.42}, "shifts": [{"from": "the substrate's own line", "eV": {"r²SCAN": 0.67, "RPBE": 0.56, "PBEsol": 0.53}, "initial-state_part_in_r²SCAN_eV": 0.51, "final-state_part_in_r²SCAN_eV": 0.16}], "in_r²SCAN": {"bader_charge_without_and_with_the_hole_e": [2.33, 1.88], "correction_for_the_hole's_images_already_included_eV": 0.0}}, {"line": "Ta 4f7/2", "atom": "Ta5", "which_is": "surface Ta bonded to 5 N, and to N of the species", "atoms_like_it_with_itself": 1, "bond_lengths_ang": {"N": [2.15, 2.19, 2.26, 2.34, 2.67], "species N": [1.89]}, "height_over_the_clean_face's_outermost_heavy_atom_ang": -0.1, "binding_energy_eV": {"r²SCAN": 24.32, "RPBE": 24.12, "PBEsol": 24.07}, "shifts": [{"from": "the substrate's own line", "eV": {"r²SCAN": 0.3, "RPBE": 0.2, "PBEsol": 0.18}, "initial-state_part_in_r²SCAN_eV": 0.12, "final-state_part_in_r²SCAN_eV": 0.18}], "in_r²SCAN": {"bader_charge_without_and_with_the_hole_e": [2.27, 1.82], "correction_for_the_hole's_images_already_included_eV": 0.0}}], "agreement_of_the_functionals": {"shifts_whose_sign_they_agree_on": 7, "shifts_whose_sign_they_disagree_on": 0, "their_mean_span": "0.25 eV, or 6% of the shifts' mean size"}, "clean_face's_top_atoms'_binding_energies_in_r²SCAN_eV": ["N bonded to 5 Ta, 0.0 Å deep: 397.65", "Ta bonded to 5 N, 0.7 Å deep: 23.85", "N bonded to 5 Ta, 0.6 Å deep: 397.33"], "structure": {"about": "In Å, with z along the outward normal. The atoms with lines are numbered, and the rest of the species and the slab's nearest atoms follow.", "cell_ang": [[12.409, 0.0, 0.0], [0.0, 12.409, 0.0], [0.0, 0.0, 17.0]], "atoms": ["O1 0.00 0.00 0.00", "N2 1.06 -1.02 -0.13", "N3 0.77 -2.34 0.14", "Ta4 0.78 0.14 -1.80", "Ta5 0.80 -2.74 -1.70", "N -0.77 -1.39 -2.27", "N 2.44 -1.42 -2.29", "N -0.71 1.76 -1.98", "N 2.34 1.68 -2.07", "N -0.70 -4.41 -1.98", "N 2.34 -4.45 -2.11", "N 0.80 0.31 -4.22", "N 0.80 -3.07 -4.35", "Ta -2.27 0.28 -2.34", "Ta -2.35 -3.04 -2.34", "Ta 4.03 0.25 -2.28", "Ta 4.03 -3.07 -2.29", "Ta -0.53 -1.38 -4.43", "Ta 0.66 3.42 -2.25", "Ta 2.20 -1.38 -4.40", "Ta -0.89 1.70 -4.28", "Ta 0.67 -6.10 -2.26", "Ta 2.46 1.66 -4.35", "Ta -0.89 -4.48 -4.30", "Ta 2.47 -4.45 -4.37"]}, "run_times": ["the ground state of a slab in VASP, in PBEsol and then RPBE and then r²SCAN (99 atoms): 1,859 s on 16 vCPUs (AMD EPYC).", "a core hole of a slab in VASP, in PBEsol and then RPBE and then r²SCAN, 5 runs (99 atoms): 1,385 to 2,631 s each on 16 vCPUs (AMD EPYC, Intel Xeon)."]}